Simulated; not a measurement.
{"material": "amorphous As₆Se₉₄", "nominal_atomic_percent": {"As": 6.0, "Se": 94.0}, "how_its_cells_were_made": "A learned potential (a NEP) cooled 6 melts of about 100 atoms (starting temperature 1200 K) at 0.7 K/ps, under 0.3 GPa, and another, PET-MAD, annealed them. VASP, in r²SCAN+rVV10 without spin, then relaxed each glass's atoms and volume at 0 K. The melts were cooled under a load, which was chosen to bring six trial glasses near their measured densities. So fast a quench leaves more disorder than a real glass has, and the composition may really crystallise or unmix.", "cell": "Number 1 of 6. One cell's values scatter about the glass's.", "atoms_in_the_cell": {"As": 6, "Se": 94}, "structure": {"method": "A learned potential's quench, last relaxed in r²SCAN+rVV10 by our DFT code.", "cubic_cell_side_angstrom": 14.607, "positions_angstrom": {"As": [[12.93, 8.08, 12.89], [10.45, 11.46, 9.71], [10.41, 6.08, 13.83], [2.9, 3.88, 9.62], [11.62, 3.06, 11.77], [1.25, 3.11, 2.72]], "Se": [[2.62, 12.76, 9.18], [1.23, 10.06, 4.65], [8.07, 12.47, 1.88], [7.59, 8.02, 10.17], [13.22, 2.05, 4.96], [14.5, 14.41, 11.73], [2.84, 1.62, 1.64], [4.04, 10.24, 11.29], [6.32, 2.25, 10.45], [12.68, 14.54, 5.65], [12.7, 13.8, 10.47], [3.21, 1.26, 7.61], [3.16, 4.98, 12.67], [1.4, 3.95, 11.52], [10.75, 2.57, 1.01], [12.21, 14.02, 14.59], [5.27, 1.01, 4.5], [13.29, 10.82, 1.61], [4.72, 2.49, 2.74], [3.86, 11.59, 14.59], [0.73, 7.68, 2.41], [12.07, 7.74, 3.51], [10.33, 4.6, 6.47], [9.6, 10.08, 7.93], [10.86, 4.38, 4.2], [13.92, 11.76, 7.46], [2.76, 13.27, 3.37], [6.87, 7.74, 6.28], [11.9, 1.11, 9.2], [4.75, 8.2, 5.37], [1.2, 10.47, 6.98], [13.66, 0.99, 13.67], [8.43, 11.81, 11.14], [8.79, 14.55, 5.47], [4.21, 6.38, 3.98], [5.25, 5.72, 8.22], [0.99, 13.09, 1.92], [13.79, 1.9, 2.64], [7.75, 7.55, 14.27], [12.74, 6.9, 7.09], [0.45, 6.75, 7.13], [12.1, 8.66, 5.65], [10.64, 7.85, 12.22], [5.57, 13.04, 13.85], [6.94, 6.28, 1.51], [0.77, 5.46, 5.1], [6.56, 14.1, 1.1], [1.59, 2.96, 7.8], [0.24, 8.82, 9.77], [13.06, 10.4, 12.2], [8.05, 0.75, 10.81], [9.59, 7.94, 8.83], [4.26, 12.81, 7.54], [9.69, 9.49, 1.99], [3.49, 13.41, 11.27], [8.85, 1.39, 7.48], [0.41, 9.39, 0.84], [8.29, 1.3, 3.67], [7.01, 2.57, 0.62], [6.74, 5.87, 10.04], [4.01, 7.96, 14.17], [0.72, 10.26, 11.58], [8.77, 4.8, 12.52], [7.99, 11.17, 5.33], [5.53, 8.9, 12.53], [7.11, 13.28, 9.96], [4.9, 1.99, 12.34], [5.07, 2.18, 6.52], [14.11, 6.97, 11.04], [2.87, 1.08, 11.57], [10.53, 13.23, 8.21], [11.37, 10.25, 0.39], [6.57, 11.8, 3.62], [3.13, 6.23, 9.09], [3.21, 10.98, 3.88], [8.35, 8.87, 4.85], [14.02, 5.86, 1.65], [14.54, 13.97, 7.06], [12.41, 4.76, 13.35], [9.99, 4.38, 10.58], [9.29, 1.87, 13.84], [3.02, 4.91, 5.38], [13.21, 2.93, 9.97], [10.24, 14.2, 13.41], [7.86, 9.77, 0.55], [8.25, 3.49, 6.75], [10.14, 6.39, 3.24], [1.02, 4.43, 0.73], [1.9, 12.8, 14.31], [10.41, 0.89, 2.56], [5.56, 10.81, 8.04], [5.99, 4.61, 0.15], [2.24, 7.21, 12.91], [4.04, 9.42, 9.07]]}}, "density": {"method": "The volume that VASP's r²SCAN+rVV10 gave after the learned potential's quench.", "known_error": "It was about 4% under the measured density in 32 chalcogenide glasses and films.", "g_per_cm3": 4.19}, "thermal_conductivity": {"method": "Calculated by the harmonic theory of Allen and Feldman, in r²SCAN+rVV10 without spin, by our plane-wave PAW DFT code. That relaxed the cell's atoms again at its volume, to 0.003 eV/Å, and found its force constants by perturbation theory, at 300 eV and Γ. They were interpolated to 4×4×4 wavevectors, with the long-ranged forces of the Born charges. A mode's diffusivity sums its couplings to the others by the heat flux, and we gave that sum's delta function a Gaussian's standard deviation of 0.34 meV, which is four spacings of the lower half of the modes. The modes have Bose–Einstein statistics, and the structure is frozen at every temperature. Anharmonicity, the long free paths of sound waves, any electrons' heat and a film's interfaces are left out.", "known_error": "It usually reads low, and it failed its check on changes. For about 35 chalcogenide glasses and films at room temperature, it gave a median of about 0.75 of the measured value, and 0.6 to 1.15 for eight in ten. Most bulk selenides read about 0.7, as did Ge₂Sb₂Te₅, the best-measured film, while one laboratory's films and two Te-rich glasses mostly read high. It followed the changes among bulk Ge–Ga–Se glasses, but among like tellurides it did worse than assuming none. Other temperatures are unchecked, and many such glasses soften or crystallise below 600 K.", "at_300_k_w_per_m_k": 0.132, "along_x_y_and_z_at_300_k_w_per_m_k": [0.137, 0.14, 0.118], "by_temperature_w_per_m_k": {"100 K": 0.122, "150 K": 0.128, "200 K": 0.13, "250 K": 0.131, "300 K": 0.132, "400 K": 0.132, "500 K": 0.132, "600 K": 0.133}}, "dielectric_response": {"method": "Perturbation theory in r²SCAN+rVV10 by our DFT code, on one shifted k-point, with the ions' part from the harmonic modes at Γ. One soft mode can dominate that part in a cell.", "known_error": "These weren't checked against measurements, and defect levels in a quenched cell's gap can inflate them. In 99 chalcogenide cells the electronic constant was a median 6% above that of a method in VASP, and the static one 9%. In this cell, the program warned that the k-points may be too few for this response.", "electronic_dielectric_constant": 8.76, "static_dielectric_constant": 11.5, "mean_born_charges_e": {"As": 1.59, "Se": -0.1}}, "run_times": ["r²SCAN+rVV10 relaxation, perturbation theory with a field and Allen–Feldman sums in our DFT code (100 atoms): 1,161 s on 16 vCPUs (AMD EPYC)."]}